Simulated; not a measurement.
{"formula": "CaAu5Ga2", "space_group": "Immm", "property": "relaxed structure and formation energy", "method": {"name": "r²SCAN", "program": "dft", "known_error": "On alloys and other crystals with few anions or none in our tests, it missed measured formation enthalpies by 0.05 eV per atom and volumes by 1.5% on average. Its competing phases and elements may have used any of our builds. Put on one zero, their energies agreed within 0.13 meV per atom in nine of ten, but about one magnetic run in fifty ended in another state."}, "notes": ["A learned potential took the relaxation's first steps, and DFT finished it. No distortion of lower symmetry was looked for, except any that an order of spins or orbitals brings, so the crystal may be unstable against one.", "The values with spin–orbit coupling rest on a further run, with no atom moved. All the others leave it out.", "The hull is built from a list of measured and predicted phases of these elements, in the same method. Most of those were relaxed by a learned potential and then loosely by DFT, which in a few left the potential's cell as it was.", "In our tests the cohesive energies of 22 transition metals missed by 0.4 eV per atom on average, and a compound carries its elements' errors in proportion.", "The states at the Fermi level are averaged over about 0.1 eV.", "A label such as Au1 counts that element's sites, in the structure's order.", "The formation energy is relative to fcc Ca, fcc Au and α-Ga.", "Our list of phases has no other structure of this formula, so none was compared."], "values": {"formation_energy_eV_per_atom": -0.393, "energy_above_hull_meV_per_atom": 54, "cohesive_energy_eV_per_atom": 3.5, "band_gap_eV": 0.0, "states_at_fermi_level_per_eV_per_atom": 0.34, "unenhanced_sommerfeld_coefficient_mJ_per_K2_per_mol_of_atoms": 0.81, "density_g_per_cm3": 12.25, "volume_Å3_per_atom": 19.72, "magnetic_order": "none", "formation_energy_with_spin_orbit_eV_per_atom": -0.398, "band_gap_with_spin_orbit_eV": 0.0, "states_at_fermi_level_with_spin_orbit_per_eV_per_atom": 0.36, "dimensions_of_bonding": 3, "is_polar": false, "nearest_neighbours_Å": {"Au–Ga": 2.48, "Ca–Au": 3.27}, "neighbours": {"Ca": "10 Au (8 at 3.27 and 2 at 3.57 Å) and 4 Ga at 3.45 Å", "Au1": "2 Ga at 2.61 Å (180° apart), 8 Au at 2.91 Å and 2 Ca at 3.57 Å", "Au2": "3 Ga (1 at 2.48 and 2 at 2.78 Å), 6 Au at 2.90 to 3.28 Å and 2 Ca at 3.27 Å", "Ga": "7 Au (2 at 2.48, 1 at 2.61 and 4 at 2.78 Å) and 2 Ca at 3.45 Å"}, "lowest_mixture_of_other_formulas": [{"formula": "Ca2Au9Ga3", "space_group": "C2/c", "share_of_atoms": 0.875, "formation_energy_eV_per_atom": -0.48, "structure_is_from": "Alexandria"}, {"formula": "AuGa", "space_group": "Pnma", "share_of_atoms": 0.125, "formation_energy_eV_per_atom": -0.219, "structure_is_from": "the Materials Project"}], "energy_above_that_mixture_meV_per_atom": 54}, "structure": {"cell": {"a": 4.095, "b": 7.145, "c": 10.787}, "sites": [["Ca", "2a", 0, 0, 0], ["Au", "2d", 0.5, 0, 0.5], ["Au", "8l", 0, 0.2066, 0.3655], ["Ga", "4j", 0.5, 0, 0.2577]], "relaxed_in": "r²SCAN", "before_relaxation": {"source": "a calculated one from the Alexandria database", "space_group": "Immm", "cell": {"a": 4.198, "b": 6.993, "c": 11.189}, "sites": [["Ca", "2a", 0, 0, 0], ["Au", "2d", 0.5, 0, 0.5], ["Au", "8l", 0, 0.2098, 0.3682], ["Ga", "4j", 0.5, 0, 0.264]]}}, "notes_on_the_results": {"notes": ["No lower state came from starting with parallel spins."]}, "run_times": {"relaxation_and_ground_state": ["The learned potential PET-MAD, first guess at the structure, which DFT may not use (8 atoms): 13 s on 4 vCPUs (AMD EPYC).", "r²SCAN single point, 5 runs (8 atoms): from 10 s (288 k-points, light settings) to 18 s (288 k-points, spin-polarised, light settings) on 4 vCPUs (AMD EPYC), summing to 73 s.", "r²SCAN relaxation, 2 runs (8 atoms, 6 steps): 9 s (288 k-points) and 16 s (540 k-points) on 16 vCPUs (AMD EPYC).", "r²SCAN single point with band energies (8 atoms, 300 k-points, bands at 233 k-points): 11 s on 16 vCPUs (AMD EPYC).", "r²SCAN single point with density of states (8 atoms, 135 k-points, 1,080-point k-mesh for the density of states): 10 s on 16 vCPUs (AMD EPYC).", "r²SCAN+SOC single point with density of states (8 atoms, 135 k-points, 1,080-point k-mesh for the density of states): 33 s on 16 vCPUs (AMD EPYC).", "Together these used 27 vCPU-minutes."]}}